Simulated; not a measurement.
{"fragment": "AlCl3", "formula": "AlCl3", "covered_by": "CH2CHCH2*, 3 in the cell, or 3.0 a nm²", "face": "RhAl(110)", "about": "Part of a network of reactions for the thermal atomic layer deposition of RhAl on itself. The slab was cut from the crystal at rev-vdW-DF2's lattice (a = 2.990 Å), and is 6.4 Å thick, with its lowest 50% of atoms held and Al and Rh outermost. In rev-vdW-DF2 it had the lowest surface energy of 8 endings of 5 low-index faces that aren't polar, each in its smallest cell, at chemical potentials midway between those of the film's equilibria with its two neighbouring solids. In rev-vdW-DF2's tests of this slab with Cl, CO and an adatom, a finer k-mesh than the energies' moved an energy of adsorption by up to 0.04 eV (2.3%), a wider cell (where the site was the same) by 0.009 eV (0.5%), and more held layers by 0.06 eV (3.7%), where the percentages are of those energies' mean size.", "method": "Plane-wave PAW DFT in our DFT code. rev-vdW-DF2 made the structures and vibrations, from starts that learned potentials proposed, and r²SCAN+rVV10, optB88-vdW and RPBE are single points on those structures. optB88-vdW is close kin to rev-vdW-DF2, so their agreement shows little. RPBE has no dispersion, so it binds large fragments too weakly, to the slab and to each other. A star marks what is adsorbed. Energies are electronic, with no zero-point energy unless they say so. PET-MAD ran with D3 dispersion. The slab is Al32Rh32, with its lowest 32 atoms held, in a cell of 1.01 nm² by 25 Å, with a dipole correction. Its k-mesh is 2×2 shifted for structures and 3×3 for energies, which are extrapolated from a Gaussian smearing of 0.2 eV. Each energy had a search for lower electronic states. rev-vdW-DF2's also tested for a magnet, and the other methods have spin only where it found one. In a bond or a structure the slab's atoms are marked (s) and the layer's (l), and z is from the slab's highest atom under the layer alone. Atoms count as bonded within 1.22 times the sum of their covalent radii plus 0.1 Å, and hollows of different stacking aren't told apart. Wavenumbers are with the slab held still, so by the reduced mass the stretch of a bond to one of its atoms is too low, by up to about half where that atom is much the lighter. The layer is held still too, so the stretch of a heavy atom's bond to one of its light atoms can be several times too low. The layer's copies are spectators, and whatever the equation names is added to them. Every structure has that same count, which stay whole on the slab but are arranged anew, and its energy is taken against the layer alone, as its own search arranged it, which needn't be the lowest way. What is added can squeeze the spectators into the rest of a small cell, which can cost more than on a wide face at this coverage. Only a metal atom that is added, bare or in a complex, may bond to spectators, and not if one of its ligands is their like. Any other bond to one counts as another species, and so as another step. Whether such a layer would form, or last at a process's temperature, isn't tested here.", "the_layer_alone_in_rev-vdW-DF2": {"copies_by_their_bonds": {"C to 1 Rh (×3)": 3}}, "known_errors": ["Against 9 binding energies of H, O and small molecules on Ru, Rh and Ir, derived from measurements, the mean absolute error was 0.33 eV (29% of the mean size) in rev-vdW-DF2, 0.49 (43%) in r²SCAN+rVV10, 0.33 (29%) in optB88-vdW and 0.29 (25%) in RPBE. In rev-vdW-DF2, all of them were too strong. RPBE's error is mostly that of NH₃ and two alkanes, which it binds too weakly or not at all. In rev-vdW-DF2, 7 differences between them of over 0.2 eV (0.61 on average) were 25% off, and 100% had the right sign. So rev-vdW-DF2 missed our pass mark (0.2 eV and 25%, with differences under 50% off and 85% right in sign). Trends between faces are barely tested. No measured case had a halogen, a precursor or a large ligand, or was on Mo or a compound.", "In all 26 whole reactions that were checked against tabulated enthalpies (of metal halides, carbonyls and RuO₄), all four methods put the way from the gaseous precursor to the film too far uphill, by a mean 1.6 to 1.9 eV a molecule (47% to 57% of the mean size). Their spread doesn't show this error, and how it's shared among the steps is unknown.", "That check is of clean faces. Among spectators only two values were checked, water's binding among O on Ru and CO's barrier to burning among O on Rh (with 0.44 of a layer, against the measured 0.5), and the mean absolute error was 0.18 eV (20% of the mean size) in rev-vdW-DF2, 0.33 (37%) in r²SCAN+rVV10, 0.18 (21%) in optB88-vdW and 0.27 (30%) in RPBE. These are too few for a pass.", "A lower arrangement may exist. A fragment that is no step's reactant has seldom had such a start.", "Of 161 random states and tops on covered faces, a search twice as long from another seed found one lower by over 0.1 eV for 29 (18%), by 1.12 eV at most, and only a higher one for 25. It found one for 1 of the 2 that had none.", "In 14 random cases with no spin in the narrower cells, VASP's r²SCAN+rVV10 gave the saddles' heights over their two ends within 0.008 eV of this program's on average (1.0% of their mean size), and 0.04 eV at worst."], "search": "The learned potential PET-MAD relaxed 56 starts, and then 32 changes to the lowest. The starts brought the free molecule down onto the layer or into a hole in it, or took its poses from the clean face, so a lower form may lie behind a barrier. Another learned potential relaxed the lowest again. DFT relaxed 6 of the proposed structures.", "reaction": "AlCl3(g) → AlCl3*", "its_energy_eV": {"covered": {"rev-vdW-DF2": -2.3, "r²SCAN+rVV10": -2.56, "optB88-vdW": -2.35, "RPBE": -0.82, "range": "1.74 eV, 87% of their mean size (0.26 eV without RPBE)", "signs": "agree"}}, "entrance": "PET-MAD pressed the molecule through the layer onto the slab and lifted it off in several ways, and DFT relaxed only the highest point of the lowest one or two, with the height of its centre held and springs that keep its bonds from stretching far, which can raise it. A point whose layer then moved by over 0.8 Å is passed over, so the easiest way in may be lower. It lay 4.9 Å from the slab, and at -0.49 eV against the free molecule in rev-vdW-DF2. So no clear barrier over the gas was seen, but the potential may hide one further in.", "in_rev-vdW-DF2": {"bonded": "Al to 1 Al and 1 Rh; Cl to 1 Rh", "bonds_to_the_slab_Å": {"Al1–Rh(s)": [2.47], "Al1–Al(s)": [3.15], "Cl2–Rh(s)": [2.62]}, "own_bonds_Å": {"Al1–Cl2": 2.28, "Al1–Cl3": 2.18, "Al1–Cl4": 2.19}, "bader_charge_e": -0.16, "bader_charges_e": {"Al1": 2.17, "Cl2": -0.72, "Cl3": -0.81, "Cl4": -0.81}, "work_function_eV": {"the_layer_alone": 3.93, "with_it": 5.03}, "wavenumbers_cm-1": "47 66 85 92 102 131 148 163 230 340 416 440", "to_the_nearest_spectators_Å": ["Cl3–H(l) 2.48", "Cl4–H(l) 2.55", "Cl2–H(l) 2.61"], "structure_Å": "Al1 0.00 0.00 2.23; Cl2 -1.06 -2.00 2.52; Cl3 1.73 -0.15 3.55; Cl4 -1.44 1.23 3.33; Al(s) -2.09 0.66 -0.04; Rh(s) 0.47 0.53 -0.14; Rh(s) -1.21 -1.85 -0.10; H(l) 3.60 -1.35 2.46; H(l) -3.16 2.93 2.50; H(l) -2.24 -4.32 2.49"}, "notes": ["So that value says nothing of the layer's effect, and isn't given."], "run_times": ["a search for a fragment's layers with the learned potential PET-MAD (144 atoms): 6,071 s on 16 vCPUs (AMD EPYC).", "anneals by molecular dynamics, and relaxations with a learned potential, and not DFT (88 atoms): 100 s on one shared H100.", "relaxations with a learned potential, and not DFT, 2 runs (88 to 92 atoms): 2 s each on one shared H100.", "rev-vdW-DF2 relaxation of a slab in our DFT code, 10 runs (88 to 92 atoms): 70 to 255 s each on 16 vCPUs (AMD EPYC, Intel Xeon).", "rev-vdW-DF2 single point on a slab in our DFT code, with a search for lower electronic states, 5 runs (88 to 92 atoms): 27 to 247 s each on 16 vCPUs (AMD EPYC, Intel Xeon).", "a search for a fragment's poses with the learned potential PET-MAD (68 atoms): 468 s on 16 vCPUs (AMD EPYC).", "a search for a fragment's poses among spectators with the learned potential PET-MAD (92 atoms): 598 s on 16 vCPUs (Intel Xeon).", "r²SCAN+rVV10 single point on a slab in our DFT code, with a search for lower electronic states, 3 runs (88 to 92 atoms): 105 to 136 s each on 16 vCPUs (AMD EPYC).", "optB88-vdW single point on a slab in our DFT code, with a search for lower electronic states, 3 runs (88 to 92 atoms): 34 to 58 s each on 16 vCPUs (AMD EPYC, Intel Xeon).", "RPBE single point on a slab in our DFT code, with a search for lower electronic states, 3 runs (88 to 92 atoms): 29 to 42 s each on 16 vCPUs (AMD EPYC, Intel Xeon).", "rev-vdW-DF2 force constants of an adsorbate by finite differences in our DFT code (92 atoms): 251 s on 16 vCPUs (AMD EPYC).", "rev-vdW-DF2 relaxation with a molecule's height held in our DFT code, with the learned potential PET-MAD choosing the steps, 2 runs (92 atoms): 139 to 142 s each on 16 vCPUs (AMD EPYC, Intel Xeon)."]}